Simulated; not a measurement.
{"formula": "ZnO", "space_group": "P6_3mc", "property": "the elastic constants, and the bulk, shear and Young's moduli", "method": {"name": "small strains, starting from the crystal as relaxed in BLYP", "program": "our DFT code", "run_in": "BLYP", "as_run": ["Our DFT code strained the relaxed crystal, in BLYP."], "in_general": "The cell is strained slightly along each independent direction, its atoms are relaxed, and the elastic constants are read from the stresses, in the ground state's own method and magnetic order. The moduli are Hill's means for a dense polycrystal at 0 K. They say how a perfect crystal gives at first, and nothing of when it yields or breaks. Our DFT code, VASP or ABINIT gives the forces and stresses, and our own scripts fit the constants to them. Outside our DFT code they also relax the atoms, and they correct VASP's stress for its cutoff."}, "notes": ["Our DFT code strained the relaxed crystal, in BLYP."], "values": {"bulk_modulus_in_GPa": 120, "shear_modulus_in_GPa": 45, "Young's_modulus_in_GPa": 121}, "structure": {"cell": {"a": 3.312, "c": 5.358}, "sites": [["Zn", "2b", "1/3", "2/3", 0], ["O", "2b", "1/3", "2/3", 0.3785]], "relaxed_in": "BLYP", "starting_structure": "a measured one from the Crystallography Open Database"}, "notes_on_the_results": {"notes": ["Elastic constants in GPa (atoms relaxed under strains of about 1%, x along a and y in the plane of a and b): C₁₁ = 185, C₁₂ = 94.9, C₁₃ = 79.8, C₃₃ = 198, C₄₄ = 40.1.", "A polycrystal, by Hill's mean: bulk modulus 120 GPa, shear modulus 45.5 GPa, Young's modulus 121 GPa, Poisson's ratio 0.33."]}, "run_times": {"this_calculation": ["Our DFT code, BLYP relaxation in a fixed cell for the elastic constants, 4 runs (4 atoms, 1,176 k-points): from 13 s to 37 s (both of those: 3 steps) on 4 vCPUs (Intel Xeon), summing to 1.7 min."]}}